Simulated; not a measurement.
{"formula": "Ba2NiPtO6", "space_group": "Fm-3m", "property": "orbital make-up of the electronic states", "method": {"name": "r²SCAN+U (U = 2.4 eV on Ni), with Löwdin's projections of the states", "program": "our DFT code", "known_error": "In our tests on eleven compounds of Cr to Ni, VASP's U, which acts on other orbitals than our DFT code's, gave the d states 1 to 9 points more of the valence edge, in one made the lowest empty state another band's, and moved the d states' centre up by up to 0.4 eV and the anion's p down by up to 0.6 in the five where those were compared, while another choice of orbitals often changes a share by 10 to 60% of itself."}, "notes": ["Our DFT code projects the states on free atoms' orbitals, made orthogonal by Löwdin's method, and our own script averages over energy, so counts and shares are approximate.", "A shell's centre is the mean energy of the middle 80% of its filled states, over all its element's atoms, and its marks are the means around their 10% and 90% points. Its count includes its share of the bonds, so a formally empty shell has one too.", "What a shell has below the lowest energy that is counted, as in the 2s bands of N, O and F, is left out, so its count can be short.", "Energies are from the Fermi level, and states are counted down to −12 eV, or −17 for Ba 5p. A shell may have gaps between its marks, so its centre is a mean and needn't be a level. Weight in a distant band can pull a mark far out, and the centre too.", "The U lowers the filled states of the shell that it acts on and raises the empty ones, so these figures depend on its size.", "Densities of states are of both spins, and are converged to about 5%, except beside narrow peaks and in dips. Those at the Fermi level are averaged over about 0.1 eV, so beside a steep edge they take in its tail.", "The rest of the states lies in shells that aren't named, such as most elements' outer s, or in no orbital, as between the atoms. Most metals' empty p shells aren't projected on, so their neighbours' counts and shares take in part of that weight.", "The empty d shell of Ba is projected on for the shares, and not for the counts.", "The d shell of Ba is wide enough to take in part of the neighbours' states, so its weight at the Fermi level can be too high.", "These states are calculated without spin–orbit coupling, which would split Ba 5p and Pt 5d.", "The remaining notes are on the crystal's structure and ground state.", "The magnetic orders were compared without spin–orbit coupling, which is strong on Pt, and can change which is lowest.", "r²SCAN+U can choose the wrong magnetic order, or give one to a crystal that really has none."], "caution": "The crystal's structure or ground state is in some doubt; see the notes after the results.", "structure": {"cell": {"a": 8.066}, "sites": [["Ba", "8c", 0.25, 0.25, 0.25], ["Ni", "4a", 0, 0, 0], ["Pt", "4b", 0.5, 0.5, 0.5], ["O", "24e", 0.2567, 0, 0]], "relaxed_in": "r²SCAN+U (U = 2.4 eV on Ni)", "starting_structure": "a calculated one from the Alexandria database"}, "values": {"filled_shells": {"Ba 5p": {"electrons_per_atom": 5.9, "centre_eV": -10.68, "lower_mark_eV": -11.0, "upper_mark_eV": -9.1}, "Ni 3d": {"electrons_per_atom": 8.1, "centre_eV": -3.73, "lower_mark_eV": -5.9, "upper_mark_eV": -1.4}, "Pt 5d": {"electrons_per_atom": 7.2, "centre_eV": -5.33, "lower_mark_eV": -7.1, "upper_mark_eV": -0.8}, "O 2p": {"electrons_per_atom": 5.1, "centre_eV": -2.64, "lower_mark_eV": -6.3, "upper_mark_eV": -0.8}}, "states_at_the_fermi_level_per_eV_per_atom": 0.37, "mean_states_per_eV_per_atom_in_ranges_from_the_fermi_level": {"−1.5 to 0 eV": 0.84, "−0.3 to 0 eV": 0.3, "0 to 0.3 eV": 0.56, "0 to 1.5 eV": 0.13}, "shares_at_the_fermi_level_percent": {"O 2p": 59, "Pt 5d": 30, "Ba 5d": 5, "Ni 3d": 3, "the rest": 4}, "states_at_the_fermi_level_per_eV_per_atom_of_its_element": {"Ba 5d": 0.09, "Ni 3d": 0.093, "Pt 5d": 1.12, "O 2p": 0.36}}, "ground_state": {"method": "r²SCAN+U", "program": "our DFT code", "energy_above_hull_meV_per_atom": 64, "magnetic_order": "ferromagnetic"}, "notes_on_the_results": {"notes": ["Within 1.5 eV of the Fermi level the density of states, per eV and atom and averaged over about 0.1 eV, is highest (1.89) at the lower end of that range. Unaveraged, it is under 0.002, as in a gap or a very light band, from about +0.42 to +1.62 eV.", "The remaining notes are on the crystal's structure and ground state.", "The electrons with a U may settle in several states, and this is the lowest that a search found in this cell.", "The crystal comes out as a metal with its U, which suits insulators: a U favours moments, and an order of charges or orbitals that would open a gap can be missed."]}, "run_times": {"this_property": ["Our DFT code, r²SCAN+U single point with density of states, 2 runs (10 atoms, 8×8×8 k-mesh, 14×14×14 k-mesh for the density of states, spin-polarised): 20 to 21 s each on 16 vCPUs (AMD EPYC).", "Of these, the runs added for the analysis of the shells (methods run: r²SCAN+U) used 5.3 vCPU-minutes.", "Of these, the runs added for the analysis of the Fermi level (methods run: r²SCAN+U) used 5.6 vCPU-minutes.", "A calculation may also rest on runs that weren't added for it."]}}